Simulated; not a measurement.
{"formula": "NiVTe", "space_group": "P-3m1", "property": "optical response and colour of a metal", "method": {"name": "r²SCAN+rVV10", "program": "dft", "known_error": "In our tests on 21 metals, its reflectance near 633 nm missed the measured one by 4 percentage points in the median, but by 19 to 28 in copper, TiN and AuAl₂, and in an earlier test by 38 in VN."}, "notes": ["The spectrum is that of independent particles, without local fields or spin–orbit coupling. The free electrons' damping isn't calculated, but taken as 0.1 eV. The transitions between bands are smeared by 0.1 eV, and their lifetimes, which would smooth peaks and dips, are left out.", "A reflectance is a flat surface's at normal incidence, and the colour is that of its mirror reflection in daylight. They and ε are means over polarisations. The film is free-standing and has that mean ε, and the sunlight is AM1.5G. The sphere is far smaller than the wavelength, and a value for a range is a mean over photon energy. The dip is the lowest clear local minimum from 390 to 750 nm, and its place is only rough.", "The lowest plasmon is taken as the first energy at which ε₁ rises through zero with an ε₂ under 2, or under 5 if that zero is sharp. The strongest peak of energy loss can lie far higher. Over 8 eV ε₁ often grazes zero, so the plasmon can be many eV wide, and another zero could have counted. Its energy hasn't been tested against measurement.", "The remaining notes are on the crystal's structure and ground state.", "r²SCAN+rVV10 can give a metal moments that are too large, or that the real one lacks, and can choose the wrong order."], "values": {"unscreened_plasma_energy_of_free_electrons_eV": 1.52, "least_unscreened_plasma_energy_over_polarisations_eV": 0.77, "polarisation_of_plasmon_and_onset": "across c", "lowest_plasmon_eV": 17.88, "interband_onset_eV": null, "reflectance_percent": {"450 nm": 51, "550 nm": 47, "633 nm": 46, "650 nm": 45}, "permittivity_at_633_nm": {"ε1": 11, "ε2": 18}, "dip_in_reflectance": {"wavelength_nm": 720, "reflectance_percent": 41}, "interband_ε2": {"0.5 eV": 47, "0.75 eV": 17, "1 eV": 18, "1.25 eV": 16, "1.5 eV": 19, "2 eV": 18, "3 eV": 10, "5 eV": 7.6}, "colour_CIELAB": {"L*": 74, "a*": -2, "b*": -2, "C*": 3}, "sunlight_absorbed_by_an_opaque_piece_percent": 54, "daylight_through_a_10_nm_film_percent": 23, "width_of_hyperbolic_range_eV": 0.0, "absorption_of_a_small_sphere_in_water_um2_per_um3": {"400 to 700 nm": 13, "700 to 1350 nm": 4.7}, "mean_interband_ε2_from_800_to_2500_nm": 20}, "structure": {"cell": {"a": 4.072, "c": 7.752}, "sites": [["Ni", "2c", 0, 0, 0.1574], ["V", "2d", "1/3", "2/3", 0.0634], ["Te", "2d", "1/3", "2/3", 0.7054]], "relaxed_in": "r²SCAN+rVV10", "starting_structure": "a calculated one from the Alexandria database"}, "ground_state": {"method": "r²SCAN+rVV10", "program": "dft", "energy_above_hull_meV_per_atom": 157, "magnetic_order": "ferrimagnetic", "kind_of_order_is_decided_in_this_method": false}, "notes_on_the_results": {"notes": ["The free electrons' plasma energy is 1.52 eV (1.8 across c and 0.8 along c). The plasmon is given for light polarised across c, where the crystal conducts best. That polarisation's ε₁ first rises through zero at 0.15 eV, but with an ε₂ of 83 that is too damped to count as a plasmon. The lowest zero that is sharp, or has little loss, is the plasmon at 17.88 eV.", "Up to 8 eV, the mean ε₂ of the transitions between bands has local peaks of 58 at 0.4 eV, 20 at 2.4 eV, 9.9 at 5.4 eV and 7.6 at 6.8 eV. For light polarised across c, the ε₂ of the transitions between bands is already over 1 at 0.3 eV, the lowest energy that is looked at, so no onset is given. A clear window, in which it stays under 1 just above the plasmon, is looked for only where the plasmon lies under 5 eV.", "At 633 nm, by axis, ε is 11 + 23i across c and 11 + 6.8i along c. Depending on the polarisation, it reflects 52% across c and 34% along c, a contrast of 18 points.", "Between 0.5 and 5 eV, a small sphere of it in water absorbs with its most prominent peak at 3.72 eV, where its cross-section for each volume is 32 μm² per μm³ and ε is 0.16 + 8.4i for the polarisation that absorbs most. By 5 eV that cross-section has risen further, to 51. The sphere's plasmon needs ε₁ near −3.5 and a small ε₂.", "From 2.48 eV to 3.03 eV, ε₁ is negative for one polarisation and positive for another, and that is the widest of several such stretches. But to count as hyperbolic it has to be larger in size than ε₂ in both, and no such range is 0.05 eV wide. Within that stretch it comes nearest at 2.76 eV, where ε is −6.9 + 15i across c and 7.2 + 7.9i along c.", "These are the figures of the magnetic order that is given, and can change much with that order. The plasma energy and colour can be far off if the moments are false. Local fields would change ε most for light polarised perpendicular to its layers. Its magnetic order, with its orbitals, has less symmetry than the structure, and so adds to any difference between polarisations. Domains, or warmth, would average that part out."]}, "run_times": {"this_property": ["r²SCAN+rVV10 single point with independent-particle optics (6 atoms, 1,152 k-points, 101 bands, k·p interpolation between the k-points, spin-polarised): 1.9 min on 16 vCPUs (Intel Xeon)."]}}